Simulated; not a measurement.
{"fragment": "AlH(CH3)2", "formula": "AlC2H7", "covered_by": "chd*, 3 in the cell, or 1.9 a nm²", "abbreviations": {"chd": "1,3-cyclohexadiene, C6H8"}, "face": "RuAl(100)", "about": "Part of a network of reactions for the thermal atomic layer deposition of RuAl on itself. The slab was cut from the crystal at rev-vdW-DF2's lattice (a = 2.993 Å), and is 8.8 Å thick, with its lowest 57% of atoms held and Al outermost. In rev-vdW-DF2 it had the lowest surface energy of 8 endings of 5 low-index faces that aren't polar, each in its smallest cell, at chemical potentials midway between those of the film's equilibria with its two neighbouring solids. In rev-vdW-DF2's tests of this slab with Cl, CO and an adatom, a finer k-mesh than the energies' moved an energy of adsorption by up to 0.02 eV (0.9%), a wider cell (where the site was the same) by 0.02 eV (0.9%), and more held layers by 0.02 eV (1.2%), where the percentages are of those energies' mean size.", "method": "Plane-wave PAW DFT in our DFT code. rev-vdW-DF2 made the structures and vibrations, from starts that learned potentials proposed, and r²SCAN+rVV10, optB88-vdW and RPBE are single points on those structures. optB88-vdW is close kin to rev-vdW-DF2, so their agreement shows little. RPBE has no dispersion, so it binds large fragments too weakly, to the slab and to each other. A star marks what is adsorbed. Energies are electronic, with no zero-point energy unless they say so. PET-MAD ran with D3 dispersion. The slab is Al72Ru54, with its lowest 72 atoms held, in a cell of 1.61 nm² by 27.5 Å, with a dipole correction. Its k-mesh is 2×2 shifted for structures and 3×3 for energies, which are extrapolated from a Gaussian smearing of 0.2 eV. Each energy had a search for lower electronic states. rev-vdW-DF2's also tested for a magnet, and the other methods have spin only where it found one. In a bond or a structure the slab's atoms are marked (s) and the layer's (l), and z is from the slab's highest atom under the layer alone. Atoms count as bonded within 1.22 times the sum of their covalent radii plus 0.1 Å, and hollows of different stacking aren't told apart. Wavenumbers are with the slab held still, so by the reduced mass the stretch of a bond to one of its atoms is too low, by up to about half where that atom is much the lighter. The layer is held still too, so the stretch of a heavy atom's bond to one of its light atoms can be several times too low. The layer's copies are spectators, and whatever the equation names is added to them. Every structure has that same count, which stay whole on the slab but are arranged anew, and its energy is taken against the layer alone, as its own search arranged it, which needn't be the lowest way. What is added can squeeze the spectators into the rest of a small cell, which can cost more than on a wide face at this coverage. Only a metal atom that is added, bare or in a complex, may bond to spectators, and not if one of its ligands is their like. Any other bond to one counts as another species, and so as another step. Whether such a layer would form, or last at a process's temperature, isn't tested here.", "the_layer_alone_in_rev-vdW-DF2": {"copies_by_their_bonds": {"C to 1 Al (×4)": 2, "C to 1 Al (×3)": 1}}, "known_errors": ["Against 9 binding energies of H, O and small molecules on Ru, Rh and Ir, derived from measurements, the mean absolute error was 0.33 eV (29% of the mean size) in rev-vdW-DF2, 0.49 (43%) in r²SCAN+rVV10, 0.33 (29%) in optB88-vdW and 0.29 (25%) in RPBE. In rev-vdW-DF2, all of them were too strong. RPBE's error is mostly that of NH₃ and two alkanes, which it binds too weakly or not at all. In rev-vdW-DF2, 7 differences between them of over 0.2 eV (0.61 on average) were 25% off, and 100% had the right sign. So rev-vdW-DF2 missed our pass mark (0.2 eV and 25%, with differences under 50% off and 85% right in sign). Trends between faces are barely tested. No measured case had a halogen, a precursor or a large ligand, or was on Mo or a compound.", "In all 26 whole reactions that were checked against tabulated enthalpies (of metal halides, carbonyls and RuO₄), all four methods put the way from the gaseous precursor to the film too far uphill, by a mean 1.6 to 1.9 eV a molecule (47% to 57% of the mean size). Their spread doesn't show this error, and how it's shared among the steps is unknown.", "That check is of clean faces. Among spectators only two values were checked, water's binding among O on Ru and CO's barrier to burning among O on Rh (with 0.44 of a layer, against the measured 0.5), and the mean absolute error was 0.18 eV (20% of the mean size) in rev-vdW-DF2, 0.33 (37%) in r²SCAN+rVV10, 0.18 (21%) in optB88-vdW and 0.27 (30%) in RPBE. These are too few for a pass.", "A lower arrangement may exist. A fragment that is no step's reactant has seldom had such a start.", "Of 161 random states and tops on covered faces, a search twice as long from another seed found one lower by over 0.1 eV for 29 (18%), by 1.12 eV at most, and only a higher one for 25. It found one for 1 of the 2 that had none.", "In 14 random cases with no spin in the narrower cells, VASP's r²SCAN+rVV10 gave the saddles' heights over their two ends within 0.008 eV of this program's on average (1.0% of their mean size), and 0.04 eV at worst."], "search": "The learned potential PET-MAD relaxed 56 starts, and then 32 changes to the lowest. The starts brought the free molecule down onto the layer or into a hole in it, or took its poses from the clean face, so a lower form may lie behind a barrier. Another learned potential relaxed the lowest again. DFT relaxed 5 of the proposed structures.", "reaction": "AlH(CH3)2(g) → AlH(CH3)2*", "its_energy_eV": {"covered": {"rev-vdW-DF2": -2.06, "r²SCAN+rVV10": -2.33, "optB88-vdW": -2.07, "RPBE": -1.02, "range": "1.31 eV, 70% of their mean size (0.27 eV without RPBE)", "signs": "agree"}, "clean": {"rev-vdW-DF2": -1.99, "r²SCAN+rVV10": -2.23, "optB88-vdW": -1.97, "RPBE": -1.28}}, "rise_from_the_clean_face_eV": {"rev-vdW-DF2": -0.07, "r²SCAN+rVV10": -0.09, "optB88-vdW": -0.1, "RPBE": 0.26, "range": "0.36 eV, 277% of their mean size (0.03 eV without RPBE)", "signs": "differ, but only by RPBE's"}, "entrance": "PET-MAD pressed the molecule through the layer onto the slab and lifted it off in several ways, and DFT relaxed only the highest point of the lowest one or two, with the height of its centre held and springs that keep its bonds from stretching far, which can raise it. A point whose layer then moved by over 0.8 Å is passed over, so the easiest way in may be lower. It lay 5.6 Å from the slab, and at -0.21 eV against the free molecule in rev-vdW-DF2. So no clear barrier over the gas was seen, but the potential may hide one further in. The layer moved by up to 0.3 Å in that relaxation, so a point further in may lie higher.", "in_rev-vdW-DF2": {"bonded": "Al to 4 Al and 1 Ru; C to 1 Al; H to 1 Al", "bonded_on_the_clean_face": "Al to 4 Al and 1 Ru; C to 1 Al; H to 1 Al", "bonds_to_the_slab_Å": {"Al1–Al(s)": [2.59, 2.63, 2.92, 3.0], "Al1–Ru(s)": [2.65], "C2–Al(s)": [2.34], "H10–Al(s)": [1.75]}, "own_bonds_Å": {"Al1–C2": 2.08, "Al1–C6": 1.99, "Al1–H10": 1.76}, "bader_charge_e": -0.33, "bader_charges_e": {"Al1": 2.08, "C2": -0.85, "C6": -0.7}, "work_function_eV": {"the_layer_alone": 3.58, "with_it": 3.63}, "wavenumbers_cm-1": "67 109 123 154 177 192 229 240 266 486 537 596 602 631 658 700 1169 1203 1276 1309 1380 1390 1391 1398 2907 2912 2957 2977 2986 2991", "to_the_nearest_spectators_Å": ["H3–H(l) 2.18", "H3–H(l) 2.28", "H10–H(l) 2.51"], "structure_Å": "Al1 0.00 0.00 1.40; C2 1.90 -0.27 2.19; H3 2.96 -0.14 1.89; H4 1.85 -1.27 2.66; H5 1.77 0.50 2.97; C6 -1.24 -0.65 2.80; H7 -2.24 -0.20 2.73; H8 -1.38 -1.75 2.78; H9 -0.84 -0.39 3.80; H10 -0.06 1.75 1.54; Ru(s) -0.11 -0.23 -1.25; Al(s) -0.10 2.05 -0.18; Al(s) 2.12 -0.23 -0.15; Al(s) -2.35 -0.25 -0.31; Al(s) -0.14 -2.47 -0.29; H(l) 4.31 -1.84 1.61; H(l) 4.22 1.63 2.56; H(l) -1.60 3.54 2.40"}, "notes": ["Some of the clean face's values are from a cell of another width."], "run_times": ["a search for a fragment's layers with the learned potential PET-MAD (252 atoms): 9,763 s on 16 vCPUs (AMD EPYC).", "anneals by molecular dynamics, and relaxations with a learned potential, and not DFT (168 atoms): 52 s on one shared H100.", "relaxations with a learned potential, and not DFT, 2 runs (168 to 178 atoms): 2 s each on one shared H100.", "rev-vdW-DF2 relaxation of a slab in our DFT code, 9 runs (168 to 178 atoms): 242 to 566 s each on 16 vCPUs (AMD EPYC, Intel Xeon).", "rev-vdW-DF2 single point on a slab in our DFT code, with a search for lower electronic states, 6 runs (168 to 178 atoms): 46 to 515 s each on 16 vCPUs (AMD EPYC, Intel Xeon).", "a search for a fragment's poses with the learned potential PET-MAD (136 atoms): 1,390 s on 16 vCPUs (Intel Xeon).", "a search for a fragment's poses among spectators with the learned potential PET-MAD (178 atoms): 2,255 s on 16 vCPUs (Intel Xeon).", "r²SCAN+rVV10 single point on a slab in our DFT code, with a search for lower electronic states, 4 runs (168 to 178 atoms): 216 to 721 s each on 16 vCPUs (AMD EPYC, Intel Xeon).", "optB88-vdW single point on a slab in our DFT code, with a search for lower electronic states, 4 runs (168 to 178 atoms): 99 to 162 s each on 16 vCPUs (AMD EPYC, Intel Xeon).", "RPBE single point on a slab in our DFT code, with a search for lower electronic states, 4 runs (168 to 178 atoms): 70 to 157 s each on 16 vCPUs (AMD EPYC, Intel Xeon).", "rev-vdW-DF2 force constants of an adsorbate by finite differences in our DFT code, 2 runs (178 atoms): 1,881 to 1,938 s each on 16 vCPUs (Intel Xeon).", "rev-vdW-DF2 relaxation with a molecule's height held in our DFT code, with the learned potential PET-MAD choosing the steps, 2 runs (178 atoms): 189 to 516 s each on 16 vCPUs (AMD EPYC, Intel Xeon)."]}